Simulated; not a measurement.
{"formula": "C14H12Br2N2Pb", "space_group": "C2/c", "property": "band gap", "method": {"name": "HSE06, without phonons or spin–orbit coupling, but for the values that name the coupling", "program": "dft", "known_error": "In our tests on 150 semiconductors to which it gave 1 to 4 eV, HSE06 missed the measured gap by 0.3 eV on average, and was up to about 1 eV too narrow in ionic ones."}, "notes": ["The change that spin–orbit coupling makes to the gap is from HSE06 made self-consistent with it.", "In our tests on five halides of Tl or Pb, HSE06's gap with the coupling was 0.4 to 1.0 eV narrower than the measured one.", "Coordinates of k are in the reciprocal axes of the conventional cell."], "structure": {"cell": {"a": 18.431, "b": 11.809, "c": 7.31, "beta": 111.96}, "sites": [["N", "8f", 0.0743, 0.2886, 0.3972], ["H", "8f", 0.0653, 0.3234, 0.8829], ["H", "8f", 0.1588, 0.137, 0.7072], ["H", "8f", 0.178, 0.4288, 0.1065], ["H", "8f", 0.1772, 0.12, 0.4886], ["H", "8f", 0.2426, 0.3864, 0.7334], ["H", "8f", 0.2464, 0.191, 0.694], ["Pb", "4e", 0, 0.1024, 0.25], ["C", "8f", 0.036, 0.4024, 0.8228], ["C", "8f", 0.0383, 0.3883, 0.3268], ["C", "8f", 0.0743, 0.4937, 0.3995], ["C", "8f", 0.1455, 0.2887, 0.5381], ["C", "8f", 0.1492, 0.4916, 0.5489], ["C", "8f", 0.1842, 0.1779, 0.6105], ["C", "8f", 0.1846, 0.3901, 0.6186], ["Br", "8f", 0.0997, 0.106, 0.009]], "relaxed_in": "r²SCAN+rVV10", "starting_structure": "a measured one from the Crystallography Open Database"}, "values": {"band_gap_eV": 3.15, "gap_type": "direct", "valence_top_at": "zone-boundary point k = (1, 0, 0)", "conduction_bottom_at": "zone-boundary point k = (1, 0, 0)", "least_direct_gap_eV": 3.15, "band_gap_with_spin_orbit_eV": 3.08, "least_direct_gap_with_spin_orbit_eV": 3.08}, "ground_state": {"method": "r²SCAN+rVV10", "program": "dft", "energy_above_hull_meV_per_atom": 142, "band_gap_eV": 2.44, "band_gap_with_spin_orbit_eV": 2.38, "magnetic_order": "none"}, "run_times": {"this_property": ["HSE06 single point with band energies (62 atoms, 12 k-points, bands at 3 k-points): 43 s on 32 vCPUs (AMD EPYC).", "HSE06 single point with band energies (62 atoms, 9 k-points, bands at 1 k-point): 40 s on 16 vCPUs (AMD EPYC).", "HSE06+SOC single point with band energies (62 atoms, 9 k-points, bands at 1 k-point): 6.8 min on 8 vCPUs (AMD EPYC).", "Together these used 88 vCPU-minutes."]}}